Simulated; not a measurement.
{"formula": "Ni2RuPt", "space_group": "P4/mmm", "property": "Mössbauer parameters", "of": {"nucleus": "99Ru"}, "method": {"name": "r²SCAN", "program": "dft", "known_error": "In our tests its isomer shifts missed 11 measured ones by 0.06 mm/s on average, of a range of 1.9."}, "notes": ["The parameters are for atoms at rest. Velocities are for the γ ray of 89.4 keV. The coupling is eQVzz, for the excited level's tabulated quadrupole moment Q of +231 mb (Stone, IAEA, INDC(NDS)-0833, 2021).", "The isomer shift is against Ru metal, from the density at the nucleus by a straight line that is fitted to the measured shifts of 11 sites. Four of those are complex ions, which we calculated in salts of our own choice. We haven't compared this nucleus's calculated couplings with measured ones.", "Spin–orbit coupling is left out, which can move the gradients at and beside Pt. In our tests it moved some heavy elements' by next to nothing, and Bi's in Bi₂Se₃ by over half."], "structure": {"cell": {"a": 2.644, "c": 7.138}, "sites": [["Ni", "2g", 0, 0, 0.2407], ["Ru", "1c", 0.5, 0.5, 0], ["Pt", "1d", 0.5, 0.5, 0.5]], "relaxed_in": "r²SCAN", "starting_structure": "a calculated one from the Alexandria database"}, "values": {"sites": {"Ru": {"isomer_shift_mm_per_s": 0.01, "quadrupole_coupling_mm_per_s": -0.05, "Vzz_1e21_V_per_m2": -0.6, "asymmetry": 0, "Vzz_axis": "along c"}}}, "ground_state": {"method": "r²SCAN", "program": "dft", "energy_above_hull_meV_per_atom": 105, "magnetic_order": "none"}, "notes_on_the_results": {"notes": ["By Löwdin's projections, Ru's d orbitals hold 7.29 electrons, and dxy + dx²−y² − (dxz + dyz)/2 − dz² is −0.09, with z along the axis of Vzz. These counts move charge from anions to cations, so they compare only between sites with like neighbours, and to about 0.03 electron. A positive imbalance makes Vzz more positive, but uneven p orbitals, which aren't counted, often outweigh it."]}, "run_times": {"this_property": ["r²SCAN single point with electric field gradients (4 atoms, 19,404 k-points): 30 s on 16 vCPUs (Intel Xeon).", "r²SCAN single point with electric field gradients (4 atoms, 7,744 k-points): 55 s on 4 vCPUs (Intel Xeon).", "r²SCAN single point (4 atoms, 4,332 k-points): 46 s on 4 vCPUs (Intel Xeon).", "Together these used 15 vCPU-minutes."]}}